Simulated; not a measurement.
{"formula": "Na2Mn3Cl8", "space_group": "R-3m", "property": "lattice thermal conductivity", "of": {"temperature_K": 600}, "method": {"name": "the phonons' Boltzmann equation with three-phonon, four-phonon and isotope scattering but none by spins, and wave-like tunnelling between branches, on forces from r²SCAN+U", "program": "The DFT code, phono3py 4.13 and FourPhonon 1.3, with our own scripts for the force constants", "known_error": "In our tests near 300 K, some in PBEsol, crystals that were too anharmonic for this method or had imaginary modes came out at 0.3 to 4 times the measured value."}, "notes": ["The forces are those of the antiferromagnetic state that was calculated, at 0 K. Heat that the spins carry is left out, and so is their scattering of phonons. That scattering would lower the lattice's part, above all where the spins are disordered. In our test at 300 K, MnF₂, MnO and MnTe, and NiO and Fe₂O₃ with a U, came out at 0.7 to 1.4 times their measured conductivities, but Cr₂O₃ at 3.4 times.", "An element's sites are numbered in the order in which the structure lists them.", "Wavevectors q are in the reciprocal axes of the conventional cell.", "The remaining notes are on the crystal's structure and ground state.", "In our tests on five chlorides and bromides, the gap in r²SCAN with a U was up to 1.5 eV too narrow.", "r²SCAN+U can choose the wrong magnetic order, or give one to a crystal that really has none."], "caution": "Some of these results are doubtful; see the notes after them.", "values": {"conductivity_W_per_m_K": null}, "structure": {"cell": {"a": 7.46, "c": 19.616}, "sites": [["Na", "6c", 0, 0, 0.3418], ["Mn", "9d", 0.5, 0, 0.5], ["Cl", "6c", 0, 0, 0.0952], ["Cl", "18h", 0.1585, 0.8415, 0.2399]], "relaxed_in": "r²SCAN+U (U = 1.7 eV on Mn)", "starting_structure": "a measured one from the Crystallography Open Database"}, "ground_state": {"method": "r²SCAN+U", "program": "dft", "energy_above_hull_meV_per_atom": 1, "magnetic_order": "antiferromagnetic", "kind_of_order_is_decided_in_this_method": false}, "notes_on_the_results": {"notes": ["The conductivity isn't settled, since in displacements as large as thermal motion's at 600 K the cubic forces are 35.5% of the harmonic ones, and we trust force constants of the lattice at rest only up to 30%. The fitted force constants give no imaginary phonon.", "Its phonons' widths are on average 12.1% of their frequencies, where we trust this perturbation theory only up to 8%. Without four-phonon scattering, whose calculated rates are unsure once they are so high, the mean width would be 7.9%. The solution itself came to 0.88 W/(m K), as a mean over directions. That and the figures below may be far off, and count as no values. In our tests, crystals that were too anharmonic mostly came out at 0.4 to 0.9 times their measured conductivities, but CuI at 4 times. The force constants were fitted to the forces in 46 randomly displaced supercells, with Born charges found by perturbation theory with PBEsol+U, on the crystal as relaxed in that, with a U of 3.9 eV on Mn.", "By direction, the solution came to 0.98 W/(m K) in the plane of a and b, and 0.68 along c.", "The heat capacity is 1.69 MJ/(m³ K). In displacements as large as classical thermal motion's, the cubic forces are 36% of the harmonic ones. The strongest bonds set that figure, which says little of a loosely held atom. Over all the modes, most of which carry little heat, the phonons' widths are on average 12.1% of their frequencies, and would be 7.9% without four-phonon scattering. Four-phonon collisions make 17% of the scattering of those that carry the heat.", "Half of the heat is carried by phonons below 41 cm⁻¹, and nine tenths below 113, in a spectrum that reaches 284. Half is carried by free paths of over 6.0 nm, in modes that hold 0.99% of the heat capacity. Half is carried by phonons that are faster than 2.3 km/s, and half by those that live longer than 2.5 ps. These medians follow whichever modes still carry the heat, so more scattering can raise them.", "By frequency, in steps of 20 cm⁻¹ from zero, the shares of the heat are 17, 33, 27, 8, 5, 2, 2, 2 and 1%, with 4% above 180. By branch, counted from the lowest at each wavevector, the first 6 carry 20, 34, 26, 2, 2 and 3%, and the other 33 together 13%.", "These are the 8 modes with the largest shares of the heat on this mesh of 729 wavevectors, each with its number of equivalent wavevectors, its frequency, speed and lifetime, and their joint share: branch 3 at q = (1/9, 0, 0), ×6, 25 cm⁻¹, 4.3 km/s, 12 ps, 7.6%; branch 2 at q = (1/9, 0, 0), ×6, 14 cm⁻¹, 2.3 km/s, 26 ps, 5.1%; branch 2 at q = (0, 1/9, 1/3), ×6, 20 cm⁻¹, 2.5 km/s, 16 ps, 3.1%; branch 2 at q = (1/9, 0, 1/3), ×6, 20 cm⁻¹, 2.4 km/s, 16 ps, 2.9%; branch 3 at q = (0, 0, 1/3), ×2, 24 cm⁻¹, 4.1 km/s, 9.5 ps, 2.0%; branch 3 at q = (1/9, 1/9, 0), ×6, 41 cm⁻¹, 3.8 km/s, 4.2 ps, 1.7%; branch 3 at q = (1/9, 1/9, 1/3), ×12, 44 cm⁻¹, 3.6 km/s, 2.2 ps, 1.5%; branch 1 at q = (1/9, 1/9, 1/3), ×12, 24 cm⁻¹, 2.4 km/s, 5.4 ps, 1.5%. The modes nearest Γ also stand for the longer waves that the mesh misses, so their shares, and those of the lowest frequencies, depend on the mesh. The four-phonon rates are sampled at random, so the lifetime and share of a mode that is scattered mostly that way can be far off.", "It would be 14% higher without four-phonon scattering, the same with one isotope of each element, and the same by relaxation times. Tunnelling between modes gives 39% of it, or 0.34 W/(m K), which is left out of the shares of the heat above. Our own correction for the longest sound waves, which phono3py's mesh samples poorly, gives 7% of the conductivity. In grains of 100 nm, whose walls scatter every phonon, it is 0.81 W/(m K), or 92% as much. That includes 0.34 W/(m K) of tunnelling, which was calculated again with the walls' scattering added to the modes' widths. Of the heat in those grains, tunnelling aside, half is carried below 44 cm⁻¹ and nine tenths below 126, and the lowest three branches carry 77%. With tunnelling, the conductivity within such a grain is 0.90 W/(m K) along a, 0.90 along b and 0.62 along c. Tunnelling isn't calculated again for the mean values without four-phonon scattering and with one isotope of each element, but is held at 0.34 W/(m K).", "By the fitted force constants, the lowest optical mode at Γ is 64 cm⁻¹, moving the atoms mostly perpendicular to c, with 67% of its kinetic energy on Mn and 33% on Cl (33% on Cl2); and the lowest mode of the waves that double the cell, at q = (0, 0, 3/2), is 29 cm⁻¹, moving the atoms mostly perpendicular to c, with 57% of its kinetic energy on Cl (37% on Cl2 and 20% on Cl1) and 43% on Mn. Under 40 cm⁻¹ the fit can be off by tens of cm⁻¹, and can hide a weak instability. A mode can be low because its atoms are heavy, so these shares needn't show which atom is held most loosely.", "At 600 K its phonons are strongly damped. Heat then also shifts their frequencies, which is left out, and can change the value by a third or more.", "A separate calculation of its harmonic spectrum, by frozen waves, found no imaginary mode at its own wavevectors.", "The remaining notes are on the crystal's structure and ground state.", "The magnetic order is undecided, since the lowest states are too close to rank with confidence.", "The gap depends on the order: in r²SCAN+U and on the same k-points, another state, with a net moment of 15.0 μB per formula unit, has a gap that is 0.06 eV narrower."]}, "run_times": {"this_property": ["Drawing of randomly displaced supercells: 3 s on 4 vCPUs (AMD EPYC).", "r²SCAN+U single point, 50 runs (spin-polarised): from 7 s (78 atoms, 1 k-point) to 78 s (130 atoms, 4 k-points) on 16 vCPUs (AMD EPYC), summing to 26 min.", "PBEsol+U single point (26 atoms, 25 k-points, spin-polarised): 15 s on 4 vCPUs (AMD EPYC).", "PBEsol+U single point (26 atoms, 64 k-points, spin-polarised): 9 s on 16 vCPUs (AMD EPYC).", "PBEsol+U relaxation (26 atoms, 25 k-points, spin-polarised, 5 steps): 12 s on 16 vCPUs (AMD EPYC).", "PBEsol+U single point with band energies, 2 runs (26 atoms, 64 k-points, spin-polarised): 12 s (bands at 13 k-points) and 20 s (bands at 26 k-points) on 16 vCPUs (AMD EPYC).", "PBEsol+U DFPT permittivity and Born charges with their ground state (26 atoms, 25 k-points, further k-points of its own for the field's response, spin-polarised): 51 s on 16 vCPUs (AMD EPYC).", "phono3py and FourPhonon, phonon Boltzmann transport with three-phonon scattering and randomly sampled four-phonon processes, after a fit of force constants to given forces (13 atoms, 729 three-phonon q-points): 4.9 min on 16 vCPUs (AMD EPYC).", "Together these used 8.7 vCPU-hours."]}}